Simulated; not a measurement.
{"formula": "ScRu5Ga4", "space_group": "P4/mmm", "property": "relaxed structure and formation energy", "method": {"name": "r²SCAN", "program": "dft", "known_error": "On alloys and other crystals with few anions or none in our tests, it missed measured formation enthalpies by 0.05 eV per atom and volumes by 1.5% on average. Its competing phases and elements may have used any of our builds. Put on one zero, their energies agreed within 0.13 meV per atom in nine of ten, but about one magnetic run in fifty ended in another state."}, "notes": ["A learned potential took the relaxation's first steps, and DFT finished it. No distortion of lower symmetry was looked for, except any that an order of spins or orbitals brings, so the crystal may be unstable against one.", "The hull is built from a list of measured and predicted phases of these elements, in the same method. Most of those were relaxed by a learned potential and then loosely by DFT, which in a few left the potential's cell as it was.", "In our tests the cohesive energies of 22 transition metals missed by 0.4 eV per atom on average, and a compound carries its elements' errors in proportion.", "The states at the Fermi level are averaged over about 0.1 eV.", "A label such as Ru1 counts that element's sites, in the structure's order.", "The formation energy is relative to hcp Sc (ferromagnetic in r²SCAN, unlike the real metal; the moments lower that metal by about 40 meV per Sc atom), hcp Ru and α-Ga.", "Our list of phases has no other structure of this formula, so none was compared."], "caution": "Some of these results are doubtful; see the notes after them.", "values": {"formation_energy_eV_per_atom": -0.368, "energy_above_hull_meV_per_atom": 70, "cohesive_energy_eV_per_atom": 5.05, "band_gap_eV": 0.0, "states_at_fermi_level_per_eV_per_atom": 0.9, "unenhanced_sommerfeld_coefficient_mJ_per_K2_per_mol_of_atoms": 2.12, "density_g_per_cm3": 9.79, "volume_Å3_per_atom": 14.07, "magnetic_order": "ferromagnetic", "kind_of_order_is_decided_in_this_method": false, "net_moment_μB_per_formula_unit": 0.58, "dimensions_of_bonding": 3, "is_polar": false, "nearest_neighbours_Å": {"Ru–Ga": 2.58, "Sc–Ru": 2.74}, "neighbours": {"Sc": "8 Ru at 2.74 Å, 4 Sc at 3.06 Å and 2 Ga at 3.08 Å", "Ru1": "8 Ga at 2.62 Å and 6 Ru (2 at 2.94 and 4 at 3.06 Å)", "Ru2": "4 Ga at 2.58 Å, 4 Sc at 2.74 Å and 5 Ru (1 at 2.90 and 4 at 3.06 Å)", "Ru3": "8 Ga (4 at 2.61 and 4 at 2.63 Å) and 6 Ru (1 at 2.90, 1 at 2.94 and 4 at 3.06 Å)", "Ga1": "8 Ru (4 at 2.58 and 4 at 2.63 Å), 5 Ga (1 at 2.96 and 4 at 3.06 Å) and 1 Sc at 3.08 Å", "Ga2": "8 Ru (4 at 2.61 and 4 at 2.62 Å) and 6 Ga (1 at 2.95, 1 at 2.96 and 4 at 3.06 Å)"}, "lowest_mixture_of_other_formulas": [{"formula": "ScRu6Ga5", "space_group": "Immm", "share_of_atoms": 0.8, "formation_energy_eV_per_atom": -0.425, "structure_is_by_analogy": true}, {"formula": "ScRu3Ga2", "space_group": "P-3m1", "share_of_atoms": 0.2, "formation_energy_eV_per_atom": -0.488, "structure_is_by_analogy": true}], "energy_above_that_mixture_meV_per_atom": 70}, "structure": {"cell": {"a": 3.059, "c": 15.034}, "sites": [["Sc", "1a", 0, 0, 0], ["Ru", "1d", 0.5, 0.5, 0.5], ["Ru", "2h", 0.5, 0.5, 0.1117], ["Ru", "2h", 0.5, 0.5, 0.3046], ["Ga", "2g", 0, 0, 0.2051], ["Ga", "2g", 0, 0, 0.4018]], "relaxed_in": "r²SCAN", "before_relaxation": {"source": "a calculated one from the Alexandria database", "space_group": "P4/mmm", "cell": {"a": 3.087, "c": 15.187}, "sites": [["Sc", "1a", 0, 0, 0], ["Ru", "1d", 0.5, 0.5, 0.5], ["Ru", "2h", 0.5, 0.5, 0.1111], ["Ru", "2h", 0.5, 0.5, 0.3037], ["Ga", "2g", 0, 0, 0.2045], ["Ga", "2g", 0, 0, 0.4019]]}}, "notes_on_the_results": {"notes": ["Another state ties with parallel spins, which are shown by convention.", "The magnetic order is undecided, since the lowest states are too close to rank with confidence. DFT often gives a metal weak moments that the real one lacks, so this one's may not be real."]}, "run_times": {"relaxation_and_ground_state": ["The learned potential PET-MAD, first guess at the structure, which DFT may not use (10 atoms): 10 s on 4 vCPUs (AMD EPYC).", "r²SCAN single point, 12 runs: from 10 s (10 atoms, 256 k-points, light settings) to 1.7 min (20 atoms, 128 k-points, spin-polarised, light settings) on 4 vCPUs (AMD EPYC), summing to 7.0 min.", "r²SCAN single point, 7 runs (spin-polarised): from 15 s (20 atoms, 128 k-points, light settings) to 51 s (20 atoms, 338 k-points) on 16 vCPUs (AMD EPYC), summing to 2.7 min.", "r²SCAN relaxation (10 atoms, 288 k-points, spin-polarised, 4 steps): 16 s on 16 vCPUs (AMD EPYC).", "r²SCAN single point with band energies (10 atoms, 676 k-points, bands at 162 k-points, spin-polarised): 22 s on 16 vCPUs (AMD EPYC).", "Together these used 82 vCPU-minutes."]}}